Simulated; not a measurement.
{"formula": "Ti2Mn2C3", "space_group": "C2/m", "property": "plasma frequency and Fermi velocity", "method": {"name": "r²SCAN", "program": "The DFT code and BoltzTraP2 26.3.1", "known_error": "In our tests on 28 metals, its plasma frequencies missed the measured ones by 13% in the median and were mostly too high, most of all in the magnets Fe and FeSn, at 1.7 and 2.6 times the measured."}, "notes": ["BoltzTraP2 interpolated the bands from 16276 irreducible k-points. The sums over the Fermi surface are at 300 K, without spin–orbit coupling, averaged over magnetic domains. The plasma frequency is Drude's, unscreened. All electrons are taken to have one mean free path λ, which isn't calculated. Correlations that make electrons heavier are left out.", "These are the figures of the magnetic order that is given, and can change much with that order.", "The remaining notes are on the crystal's structure and ground state.", "r²SCAN can give a metal moments that are too large, or that the real one lacks, and can choose the wrong order."], "caution": "Some of these results are doubtful; see the notes after them.", "values": {"plasma_frequency_eV": 0.82, "rms_fermi_velocity_1e5_m_per_s": 2.21, "resistivity_times_mean_free_path_1e-16_ohm_m2": 177, "lowest_plasma_frequency_eV": 0.63, "highest_plasma_frequency_eV": 0.95, "resistivity_times_mean_free_path_along_best_axis_1e-16_ohm_m2": 135, "resistivity_times_mean_free_path_along_worst_axis_1e-16_ohm_m2": 279}, "structure": {"cell": {"a": 10.034, "b": 3.005, "c": 5.054, "beta": 103.86}, "sites": [["Ti", "4i", 0.3787, 0, 0.1326], ["Mn", "4i", 0.1377, 0, 0.3551], ["C", "2a", 0, 0, 0], ["C", "4i", 0.2476, 0, 0.7423]], "relaxed_in": "r²SCAN", "starting_structure": "a calculated one from the Alexandria database"}, "ground_state": {"method": "r²SCAN", "program": "dft", "energy_above_hull_meV_per_atom": 54, "magnetic_order": "antiferromagnetic"}, "notes_on_the_results": {"notes": ["The plasma frequency is 0.95 eV at 17° from [10−1], 0.86 along b and 0.63 at 20° from [101], with a root mean square of 0.82. On their own k-mesh, these sums have 0.056 states per eV and atom at the Fermi level.", "The resistivity times λ is 135 × 10⁻¹⁶ Ω m² at 16° from [10−1], 167 along b and 279 at 21° from [101], with a harmonic mean of 177.", "These figures aren't quite converged: between the two densest k-meshes that were used, the lowest, the middle and the highest plasma frequency differ by 0.02, 0.03 and 0.05 eV, and their root mean square by 4%.", "In this method it has few carriers, whose number rests on a slight overlap of the bands, so these figures are only rough.", "The remaining notes are on the crystal's structure and ground state.", "In its magnetic order, a distortion strains the crystal by up to 0.6% and shifts atoms by up to 0.04 Å, which is averaged out in the structure that is given."]}, "run_times": {"this_property": ["r²SCAN single point with band energies, 41 runs (14 atoms, 630 k-points, spin-polarised): from 34 s (bands at 664 k-points) to 67 s (bands at 708 k-points) on 16 vCPUs (AMD EPYC), summing to 37 min.", "BoltzTraP2, band interpolation and Boltzmann transport, 3 runs (14 atoms): from 4 s (8 bands, 272 irreducible k-points) to 22 s (10 bands, 1,990 irreducible k-points) on 4 vCPUs (AMD EPYC), summing to 31 s.", "BoltzTraP2, band interpolation and Boltzmann transport, 2 runs (14 atoms, 10 bands): 53 s (5,671 irreducible k-points) and 18 min (16,276 irreducible k-points) on 32 vCPUs.", "Together these used 20 vCPU-hours."]}}